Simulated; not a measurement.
{"formula": "Rh8Pd", "space_group": "I4/mmm", "property": "plasma frequency and Fermi velocity", "method": {"name": "r²SCAN", "program": "The DFT code and BoltzTraP2 26.3.1", "known_error": "In our tests on 28 metals, its plasma frequencies missed the measured ones by 13% in the median and were mostly too high, most of all in the magnets Fe and FeSn, at 1.7 and 2.6 times the measured."}, "notes": ["BoltzTraP2 interpolated the bands from 7650 irreducible k-points. The sums over the Fermi surface are at 300 K, without spin–orbit coupling. The plasma frequency is Drude's, unscreened. All electrons are taken to have one mean free path λ, which isn't calculated. Correlations that make electrons heavier are left out."], "values": {"plasma_frequency_eV": 7.11, "rms_fermi_velocity_1e5_m_per_s": 4.36, "resistivity_times_mean_free_path_1e-16_ohm_m2": 4.57, "lowest_plasma_frequency_eV": 7.05, "highest_plasma_frequency_eV": 7.24, "resistivity_times_mean_free_path_along_best_axis_1e-16_ohm_m2": 4.3, "resistivity_times_mean_free_path_along_worst_axis_1e-16_ohm_m2": 4.72}, "structure": {"cell": {"a": 8.09, "c": 3.809}, "sites": [["Rh", "8h", 0.3304, 0.3304, 0], ["Rh", "8i", 0.3361, 0, 0], ["Pd", "2a", 0, 0, 0]], "relaxed_in": "r²SCAN", "starting_structure": "a calculated one from the Alexandria database"}, "ground_state": {"method": "r²SCAN", "program": "dft", "energy_above_hull_meV_per_atom": 35, "magnetic_order": "none"}, "notes_on_the_results": {"notes": ["The plasma frequency is 7.05 eV in the ab plane and 7.24 along c, with a root mean square of 7.11. On their own k-mesh, these sums have 1.41 states per eV and atom at the Fermi level.", "The resistivity times λ is 4.72 × 10⁻¹⁶ Ω m² in the ab plane and 4.30 along c, with a harmonic mean of 4.57."]}, "run_times": {"this_property": ["r²SCAN single point with band energies, 2 runs (9 atoms, 360 k-points): 19 s (bands at 78 k-points) and 45 s (bands at 159 k-points) on 4 vCPUs (Intel Xeon).", "r²SCAN single point with band energies, 21 runs (9 atoms, 360 k-points): from 9 s (bands at 320 k-points) to 29 s (bands at 850 k-points) on 16 vCPUs, summing to 5.2 min.", "BoltzTraP2, band interpolation and Boltzmann transport, 5 runs (9 atoms, 17 bands): from 9 s (78 irreducible k-points) to 80 s (2,730 irreducible k-points) on 4 vCPUs (AMD EPYC), summing to 2.2 min.", "BoltzTraP2, band interpolation and Boltzmann transport (9 atoms, 17 bands, 7,650 irreducible k-points): 4.8 min on 32 vCPUs (Intel Xeon).", "Together these used 4.2 vCPU-hours."]}}